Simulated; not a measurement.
{"title": "First ligand exchange, on AlN(10-10), with one OH on each top Al and one H on each top N: Ti(NMe₂)₄ binds at O–H and loses NMe₂ as HNMe₂", "sort": "first ligand exchange", "process": "Steps of this sort occur in a precursor's half-cycle of atomic layer deposition. These molecules and this surface are one of many combinations that were calculated for comparison, and need not be a working process.", "equation": "O–H* + Ti(NMe₂)₄ → O–Ti(NMe₂)₃* + HNMe₂", "notation": "A star marks what is bound to the surface. NMe₂ is dimethylamido.", "surface": "AlN(10-10), with one OH on each top Al and one H on each top N", "molecules": ["Ti(NMe₂)₄, tetrakis(dimethylamido)titanium (TDMAT)", "HNMe₂, dimethylamine"], "series": [{"series": "on several surfaces: Ti(NMe₂)₄ binds at X–H and loses NMe₂ as HNMe₂", "what_changes": "the surface", "here": "AlN(10-10), with one OH on each top Al and one H on each top N"}, {"series": "on AlN(10-10), with one OH on each top Al and one H on each top N: M(NMe₂)₄ binds at O–H and loses NMe₂ as HNMe₂", "what_changes": "the central atom M", "here": "Ti"}, {"series": "on AlN(10-10), with one OH on each top Al and one H on each top N: TiL₄ binds at O–H and loses L as HL", "what_changes": "the ligand L", "here": "NMe₂"}], "method": {"slab": "The slab was cut from the bulk crystal, with 4 bilayers and the same ending on its back. That and the lowest 2 bilayers are held. The best arrangements from annealing with the learned potential PET-MAD-S were at most 0.01 eV lower in DFT. The cell has r²SCAN+rVV10's own lattice constants. For this record DFT relaxed all but the 66 held atoms of the slab's 132 (Al₄₈N₄₈H₂₄O₁₂), in a periodic cell of 10.56 by 9.95 Å at 118° (0.93 nm²) that is 32.5 Å high.", "dft": "Plane-wave PAW DFT in our DFT code, with a cutoff of 540 eV (around which the plane waves fade out), the Γ point alone, Gaussian smearing of 0.01 eV and a dipole correction. Each gas is one molecule in a box, at the same cutoff. Structures were converged on r²SCAN+rVV10's own forces, to 0.03 eV/Å unless a doubt says otherwise, by our optimiser, in which a learned potential only chooses the next point. Each energy is then a single point with a search for lower electronic states, magnetic ones included. The values in HSE06-D3(BJ), rev-vdW-DF2, RPBE and ωB97M-V are such single points on r²SCAN+rVV10's structures, and not those methods' own minima or saddles. RPBE has no dispersion term, so can put a state that dispersion binds, as it does a large adsorbed molecule, far too high.", "search": "Paths were searched with the potential PET-MAD (PET-MAD-S 1.6, learned from r²SCAN without spin), with D3(BJ) added. From 8 choices of reacting atoms it relaxed 216 poses with the bonds half made, tried to climb from 32 of them to saddles, and drove the bonds from 20 other starts, and found 40 paths, repeats included. The choices were of these sorts: at an OH bonded to one Al, with that group's own hydrogen; at an OH bonded to one Al, with the proton of a neighbour, an OH bonded to one Al; at an OH bonded to one Al, with that group's own hydrogen, from a start that also touches an OH bonded to one Al. A second learned potential made 164 further searches for saddles and relaxed 200 poses of the adsorbed gas. The path that is given began as the second potential's proposal. 9 of the lowest paths were then tried in DFT. The record gives one that runs downhill from the gas if there is one, and otherwise the lowest, preferring those without side reactions. Each saddle has a negative curvature in DFT, and was followed down on both sides. A lower path, or another reaction altogether, may exist. Any barrier between the gas and the path's start wasn't searched for in DFT.", "zero_point_terms": "They are harmonic, from the vibrations of 19 atoms at and around the reacting bonds, with all the others held. Each is for r²SCAN+rVV10's own states, and needn't suit a method whose value is between others. None is given for a value whose free molecule isn't wholly among those atoms.", "warnings": "The optimiser's points go through the program's interface for dynamics, which can warn of a trajectory's energy whenever the search jumps to an unrelated structure. A real change of electronic state at a given structure shows against its single point, and is then listed as a doubt."}, "known_errors": ["This sort of step missed our check against measurements. Against 4 measured apparent activation energies, of silanes with silica's OH and of water with Al–CH₃, with zero-point terms added, r²SCAN+rVV10 was off by 0.27 eV on average (31% of their mean size), and too low in 2. On the same structures the error was 0.26 eV (30%) in HSE06-D3(BJ), 0.28 eV (33%) in rev-vdW-DF2, 0.48 eV (56%) in RPBE. Of 5 differences over 0.3 eV between those cases, r²SCAN+rVV10 had the right sign in 3, and was off by 0.45 eV (55%) on average. One reference was measured in supercritical CO₂, and one is our slope through two measured rates. No barrier of a metal precursor, or on a nitride, was checked. As a rough test of energies, one molecule's ligand exchanges in r²SCAN+rVV10 released this share of a whole cycle's measured heat, which includes the film's condensation: 72% for Al₂O₃.", "In 97 random steps of this kind, searched with one potential, a second search with twice the tries found a path more than 0.1 eV lower, or one with no barrier, in 16, where barriers averaged 0.9 eV. Three slower ones hadn't ended, and neither search can find a mechanism that wasn't among its routes.", "On our structures, mostly of non-metals, VASP's single points repeated 133 of r²SCAN+rVV10's barriers to 0.008 eV on average (1% of their mean size), and 159 reaction energies to 0.012 eV (1%). A finer k-mesh moved such values by under 0.01 eV on average (under 1%), and by 0.17 eV at most.", "Energies are electronic ones, extrapolated to no smearing, with no zero-point, thermal or entropy terms and no spin–orbit coupling. They hold for this slab and coverage, and the slab's size wasn't varied for this case."], "doubts": ["Some of these results are doubtful; see the notes after them."], "reacting_bonds": {"site_and_mechanism": "at an OH bonded to one Al, with the proton of a neighbour, an OH bonded to one Al", "bonds_to_form": ["H102–N144", "Ti133–O97"], "bonds_to_break": ["O101–H102"], "bonds_free_to_break_or_stay": ["Ti133–N144"]}, "outcome": "One saddle was found on the path.", "values": [{"quantity": "barrier", "definition": "The energy of the saddle less that of the adsorbed complex. The path itself starts 0.06 eV above the latter, and no barrier between those two was calculated.", "eV": {"r²SCAN+rVV10": 0.13, "HSE06-D3(BJ)": 0.15, "rev-vdW-DF2": 0.09, "RPBE": 0.22, "ωB97M-V": 0.28}, "agreement": "The slab's 4 methods with dispersion span 0.19 eV, or 146% of r²SCAN+rVV10's value.", "zero_point_term_to_add_eV": {"r²SCAN+rVV10": -0.07}}, {"quantity": "saddle's energy from the gas", "definition": "The energy of the saddle less that of the reactants apart. It's negative where the saddle lies below the gas's level.", "eV": {"r²SCAN+rVV10": -0.93, "HSE06-D3(BJ)": -0.88, "rev-vdW-DF2": -0.73, "RPBE": 1.41, "ωB97M-V": -0.77}, "agreement": "The slab's 4 methods with dispersion agree on the sign, and span 0.20 eV, or 22% of r²SCAN+rVV10's value. RPBE, without dispersion, has the opposite sign to r²SCAN+rVV10."}, {"quantity": "reverse barrier", "definition": "The energy of the saddle less that of the path's end.", "eV": {"r²SCAN+rVV10": 0.54, "HSE06-D3(BJ)": 0.57, "rev-vdW-DF2": 0.49, "RPBE": 0.46, "ωB97M-V": 0.69}, "agreement": "The slab's 4 methods with dispersion span 0.20 eV, or 37% of r²SCAN+rVV10's value.", "zero_point_term_to_add_eV": {"r²SCAN+rVV10": -0.18}}, {"quantity": "largest rise", "definition": "Each method's own largest rise from one state to a later one, between the reactants and the products, among the states that it calculated. In r²SCAN+rVV10 it's from the adsorbed complex to the saddle.", "eV": {"r²SCAN+rVV10": 0.13, "HSE06-D3(BJ)": 0.15, "rev-vdW-DF2": 0.09, "RPBE": 1.41, "ωB97M-V": 0.28}, "agreement": "The slab's 4 methods with dispersion span 0.19 eV, or 146% of r²SCAN+rVV10's value.", "zero_point_term_to_add_eV": {"r²SCAN+rVV10": -0.07}}, {"quantity": "adsorption energy", "definition": "The energy of the adsorbed complex less that of the reactants apart. It's negative where the gas binds, before it reacts. Only places near the reacting sites were searched.", "eV": {"r²SCAN+rVV10": -1.06, "HSE06-D3(BJ)": -1.03, "rev-vdW-DF2": -0.82, "RPBE": 1.2, "ωB97M-V": -1.05}, "agreement": "The slab's 4 methods with dispersion agree on the sign, and span 0.24 eV, or 23% of r²SCAN+rVV10's value. RPBE, without dispersion, has the opposite sign to r²SCAN+rVV10."}, {"quantity": "reaction energy", "definition": "The energy of the products apart less that of the reactants apart. It's negative where the step releases energy. The surface after was relaxed from this path's end, and may not be in its lowest form.", "eV": {"r²SCAN+rVV10": -1.42, "HSE06-D3(BJ)": -1.56, "rev-vdW-DF2": -1.24, "RPBE": -0.13, "ωB97M-V": -1.49}, "agreement": "The slab's 4 methods with dispersion agree on the sign, and span 0.32 eV, or 23% of r²SCAN+rVV10's value. RPBE, without dispersion, has the same sign as r²SCAN+rVV10."}, {"quantity": "reaction energy before anything leaves", "definition": "The energy of the path's end less that of the reactants apart.", "eV": {"r²SCAN+rVV10": -1.48, "HSE06-D3(BJ)": -1.44, "rev-vdW-DF2": -1.22, "RPBE": 0.95, "ωB97M-V": -1.46}, "agreement": "The slab's 4 methods with dispersion agree on the sign, and span 0.26 eV, or 18% of r²SCAN+rVV10's value. RPBE, without dispersion, has the opposite sign to r²SCAN+rVV10."}, {"quantity": "desorption energy of what leaves", "definition": "The energy of the products apart less that of the path's end. It includes the surface's relaxation afterwards, and no barrier to it was searched for.", "eV": {"r²SCAN+rVV10": 0.06, "HSE06-D3(BJ)": -0.12, "rev-vdW-DF2": -0.02, "RPBE": -1.08, "ωB97M-V": -0.03}, "agreement": "The slab's 4 methods with dispersion disagree on the sign, and span 0.18 eV. RPBE, without dispersion, has the opposite sign to r²SCAN+rVV10.", "zero_point_term_to_add_eV": {"r²SCAN+rVV10": -0.1}}], "rate_constants": {"about": "log₁₀ of rates in s⁻¹ over one saddle at one site, by harmonic transition-state theory. Each takes its method's energies, and r²SCAN+rVV10's quantum vibrations of the atoms that the zero-point terms cover, with those under 50 cm⁻¹ raised to that. The spread is that of the methods with dispersion. It isn't the whole error, since tunnelling, other paths, anharmonic motion and the other atoms' entropy are left out. None is given where a barrier is too low for the theory, or from a molecule that the method binds by under 3kT. They haven't been checked against measurements, and aren't rates of growth or etching.", "tables": [{"of": "From the adsorbed complex over the saddle. The molecule can desorb instead, so this doesn't rank gases by how readily they react.", "rates": [{"celsius": 100, "log10_per_second": {"r²SCAN+rVV10": 11.5, "HSE06-D3(BJ)": 11.2, "rev-vdW-DF2": null, "RPBE": null, "ωB97M-V": 9.5}}, {"celsius": 200, "log10_per_second": {"r²SCAN+rVV10": 11.6, "HSE06-D3(BJ)": 11.4, "rev-vdW-DF2": null, "RPBE": null, "ωB97M-V": 10.0}}, {"celsius": 300, "log10_per_second": {"r²SCAN+rVV10": 11.7, "HSE06-D3(BJ)": 11.5, "rev-vdW-DF2": null, "RPBE": null, "ωB97M-V": 10.4}}, {"celsius": 400, "log10_per_second": {"r²SCAN+rVV10": 11.7, "HSE06-D3(BJ)": 11.5, "rev-vdW-DF2": null, "RPBE": null, "ωB97M-V": 10.6}}]}]}, "notes": ["A separate search over sites and conformers found no product of this equation alone that lies more than 0.05 eV below this path's."], "states": {"about": "All of these are r²SCAN+rVV10's, unless a key names another method. An atom's number is its place in the cell, and a bonded neighbour is any atom within about 1.3 times the sum of the covalent radii, which at a saddle can be a mere contact. Energies count from the surface before the step, with any arriving gas far away. An imaginary wavenumber is from DFT's curvature along a direction that the optimiser's model gave, so its size is a lower limit. Stiff vibrations are the harmonic ones above 1300 cm⁻¹, of the atoms around the reacting bonds alone. A slab's gap and edges are those of the whole thin slab at its k-points, surface states and underside included, so they aren't the material's own. Where a molecule has no bound empty level, its LUMO is a state of its box. The dipole is the whole cell's, and is positive where its positive end is on top.", "in_order": [{"state": "the surface before the step", "is": "a minimum", "lengths_Å": {"O101–H102": 0.96}, "stiff_vibrations_per_cm": [3787, 3794], "bonded_neighbours_Å": {"O97": "H98 0.96, Al85 1.73", "O101": "H102 0.96, Al87 1.73", "H102": "O101 0.96"}, "bader_charges_e": {"O97": -1.45, "O101": -1.45, "H102": 0.6}, "gap_eV": {"r²SCAN+rVV10": 5.09, "HSE06-D3(BJ)": 5.85}, "band_edges_from_the_vacuum_eV": {"r²SCAN+rVV10": {"highest_filled": -6.92, "lowest_empty": -1.84}, "HSE06-D3(BJ)": {"highest_filled": -7.52, "lowest_empty": -1.67}}, "dipole_e_Å": 0.0}, {"state": "the arriving gas", "is": "a molecule of TiC₈H₂₄N₄", "lengths_Å": {"Ti133–N144": 1.91}, "bonded_neighbours_Å": {"Ti133": "N144 1.91, N153 1.91, N162 1.91, N135 1.91", "N144": "C143 1.44, C145 1.45, Ti133 1.91"}, "bader_charges_e": {"Ti133": 2.07, "N144": -1.22}, "homo_lumo_gap_eV": {"r²SCAN+rVV10": 3.46, "HSE06-D3(BJ)": 4.55}}, {"state": "the adsorbed complex", "is": "a minimum off the path, the lowest that was found with the gas whole, which may lie at another site", "energy_eV": -1.06, "lengths_Å": {"Ti133–N144": 1.94, "Ti133–O97": 2.43, "N153–H108": 1.74}, "bonded_neighbours_Å": {"O97": "H98 0.98, Al85 1.75, Ti133 2.43", "H108": "O107 1.00", "Ti133": "N135 1.91, N162 1.93, N144 1.94, N153 2.00, O97 2.43", "N144": "C143 1.44, C145 1.45, Ti133 1.94", "N153": "C152 1.45, C154 1.46, Ti133 2.00"}, "bader_charges_e": {"O97": -1.47, "H108": 0.61, "Ti133": 2.1, "N144": -1.2, "N153": -1.21, "sum over the atoms from the gas": 0.05}, "gap_eV": {"r²SCAN+rVV10": 2.77, "HSE06-D3(BJ)": 3.53}, "dipole_e_Å": 0.0}, {"state": "the path's start", "is": "a minimum", "energy_eV": -1.0, "lengths_Å": {"H102–N144": 1.74, "Ti133–O97": 2.33, "O101–H102": 1.0, "Ti133–N144": 2.02}}, {"state": "the saddle", "is": "a saddle", "energy_eV": -0.93, "lengths_Å": {"H102–N144": 1.32, "Ti133–O97": 2.23, "O101–H102": 1.18, "Ti133–N144": 2.11}, "angles_deg": {"O101–H102–N144": 176, "Ti133–N144–H102": 109, "N144–Ti133–O97": 79}, "imaginary_wavenumber_per_cm": 596, "bonded_neighbours_Å": {"O97": "H98 1.00, Al85 1.77, Ti133 2.23", "O101": "H102 1.18, Al87 1.72", "H102": "O101 1.18, N144 1.32", "Ti133": "N135 1.88, N162 1.94, N153 1.97, N144 2.11, O97 2.23", "N144": "H102 1.32, C145 1.46, C143 1.46, Ti133 2.11"}, "bader_charges_e": {"O97": -1.47, "O101": -1.52, "H102": 0.57, "Ti133": 2.1, "N144": -1.19}, "gap_eV": {"r²SCAN+rVV10": 3.08, "HSE06-D3(BJ)": 4.1}, "dipole_e_Å": 0.24}, {"state": "the path's end", "is": "a minimum", "energy_eV": -1.48, "lengths_Å": {"H102–N144": 1.02, "Ti133–O97": 1.96, "O101–H102": 2.02, "Ti133–N144": 2.26}, "bonded_neighbours_Å": {"O97": "Al85 1.72, Ti133 1.96", "O101": "H98 0.98, Al87 1.75", "H102": "N144 1.02", "Ti133": "N135 1.91, N153 1.96, N162 2.00, N144 2.26, O97 1.96", "N144": "H102 1.02, C145 1.47, C143 1.48, Ti133 2.26"}, "bader_charges_e": {"O97": -1.51, "O101": -1.46, "H102": 0.41, "Ti133": 2.14, "N144": -1.11}, "gap_eV": {"r²SCAN+rVV10": 3.03, "HSE06-D3(BJ)": 3.91}, "dipole_e_Å": 0.23, "other_bonds_since_the_reactants": "H98–O101 formed, and O97–H98 parted"}, {"state": "the surface after the step", "is": "a minimum", "lengths_Å": {"Ti133–O97": 1.8}, "stiff_vibrations_per_cm": [3467], "bonded_neighbours_Å": {"O97": "Al85 1.72, Ti133 1.80", "O101": "H98 0.98, Al87 1.74", "Ti133": "O97 1.80, N135 1.89, N153 1.92, N162 1.94"}, "bader_charges_e": {"O97": -1.43, "O101": -1.48, "Ti133": 2.13}, "gap_eV": {"r²SCAN+rVV10": 3.15, "HSE06-D3(BJ)": 4.32}, "band_edges_from_the_vacuum_eV": {"r²SCAN+rVV10": {"highest_filled": -4.92, "lowest_empty": -1.77}, "HSE06-D3(BJ)": {"highest_filled": -5.54, "lowest_empty": -1.22}}, "dipole_e_Å": 0.32, "other_bonds_since_the_reactants": "H98–O101 formed, and O97–H98 parted"}, {"state": "the leaving gas", "is": "a molecule of C₂H₇N", "lengths_Å": {"H102–N144": 1.01}, "bonded_neighbours_Å": {"H102": "N144 1.01", "N144": "H102 1.01, C145 1.45, C143 1.45"}, "bader_charges_e": {"H102": 0.34, "N144": -1.03}, "homo_lumo_gap_eV": {"r²SCAN+rVV10": 5.15, "HSE06-D3(BJ)": 5.6}}]}, "structures": {"about": "Positions in Å of the reacting groups and the atoms that hold them, with the vacuum along +z. The slab is periodic in its plane, so two bonded atoms may be printed a cell apart. The minima and saddles are r²SCAN+rVV10's.", "the path's start": "Al85 -2.14 7.32 17.15; Al87 0.61 8.76 17.18; O97 -1.77 7.01 18.84; H98 -0.83 7.23 18.95; O101 0.98 8.24 18.79; H102 0.43 8.30 19.62; Ti133 -1.84 6.74 21.15; C134 -1.69 3.83 20.97; N135 -0.96 5.08 20.91; C136 0.48 4.93 20.84; H137 -1.58 3.25 20.06; H138 -1.34 3.20 21.81; H139 -2.76 4.02 21.11; H140 0.78 4.27 20.01; H141 0.88 4.48 21.76; H142 0.96 5.90 20.70; C143 -1.26 9.64 20.63; N144 -0.65 8.36 20.99; C145 0.35 8.57 22.03; H146 -0.50 10.37 20.32; H147 -1.96 9.53 19.80; H148 -1.81 10.10 21.46; H149 0.80 7.62 22.34; H150 -0.07 9.05 22.93; H151 1.16 9.22 21.67; C152 -4.49 7.92 20.46; N153 -3.82 6.74 20.96; C154 -4.67 6.07 21.94; H155 -3.92 8.39 19.66; H156 -4.65 8.69 21.24; H157 -5.49 7.67 20.07; H158 -4.15 5.22 22.39; H159 -4.97 6.75 22.75; H160 -5.59 5.70 21.46; C161 -2.49 7.78 23.77; N162 -1.84 6.69 23.07; C163 -1.22 5.77 24.00; H164 -2.95 8.47 23.06; H165 -3.29 7.41 24.44; H166 -1.79 8.35 24.39; H167 -0.75 4.95 23.46; H168 -0.45 6.27 24.61; H169 -1.96 5.35 24.70", "the saddle": "Al85 -2.13 7.32 17.15; Al87 0.61 8.75 17.19; O97 -1.66 7.04 18.84; H98 -0.71 7.33 18.83; O101 0.84 8.17 18.79; H102 0.25 8.33 19.80; Ti133 -1.75 6.77 21.06; C134 -1.47 3.82 21.33; N135 -0.91 5.09 20.94; C136 0.52 5.04 20.69; H137 -1.36 3.07 20.54; H138 -0.99 3.42 22.23; H139 -2.54 3.92 21.53; H140 0.78 4.27 19.95; H141 1.09 4.81 21.60; H142 0.88 6.01 20.31; C143 -1.20 9.69 20.71; N144 -0.47 8.44 20.90; C145 0.52 8.59 21.96; H146 -0.51 10.52 20.50; H147 -1.89 9.62 19.86; H148 -1.79 9.97 21.59; H149 1.05 7.65 22.12; H150 0.07 8.89 22.91; H151 1.26 9.35 21.68; C152 -4.42 7.95 20.44; N153 -3.71 6.79 20.96; C154 -4.54 6.10 21.93; H155 -3.85 8.44 19.65; H156 -4.61 8.71 21.22; H157 -5.40 7.66 20.03; H158 -4.00 5.29 22.40; H159 -4.89 6.78 22.72; H160 -5.44 5.67 21.44; C161 -2.47 7.86 23.69; N162 -1.73 6.84 22.99; C163 -0.89 6.11 23.91; H164 -3.12 8.42 23.00; H165 -3.11 7.43 24.48; H166 -1.81 8.59 24.19; H167 -0.31 5.35 23.39; H168 -0.19 6.77 24.44; H169 -1.50 5.61 24.69", "the path's end": "Al85 -2.12 7.32 17.25; Al87 0.60 8.76 17.13; O97 -1.78 7.12 18.93; H98 0.10 7.63 18.96; O101 0.86 8.22 18.77; H102 -0.57 8.92 20.00; Ti133 -1.96 6.79 20.85; C134 -1.45 3.90 21.42; N135 -0.99 5.14 20.84; C136 0.43 5.13 20.55; H137 -1.30 3.06 20.74; H138 -0.93 3.67 22.36; H139 -2.52 3.96 21.64; H140 0.70 4.34 19.84; H141 1.03 4.95 21.45; H142 0.75 6.09 20.14; C143 -1.99 9.93 21.03; N144 -1.00 8.84 20.92; C145 0.08 9.00 21.90; H146 -1.50 10.91 20.95; H147 -2.72 9.87 20.23; H148 -2.50 9.87 22.00; H149 0.80 8.18 21.80; H150 -0.33 8.99 22.90; H151 0.61 9.95 21.73; C152 -4.72 7.77 20.38; N153 -3.91 6.70 20.93; C154 -4.67 5.96 21.92; H155 -4.23 8.24 19.53; H156 -4.94 8.55 21.12; H157 -5.70 7.38 20.04; H158 -4.03 5.27 22.46; H159 -5.14 6.63 22.65; H160 -5.48 5.39 21.44; C161 -2.72 7.72 23.64; N162 -1.87 6.87 22.84; C163 -0.86 6.29 23.70; H164 -3.51 8.17 23.04; H165 -3.20 7.16 24.46; H166 -2.16 8.54 24.13; H167 -0.16 5.68 23.13; H168 -0.27 7.06 24.23; H169 -1.31 5.66 24.48"}, "notes_on_the_results": {"doubts": ["By the path's end, O97–H98 parted too. The equation doesn't show that, and the energies include it.", "Another proposed path, which might be lower, came to nothing in DFT. The path has a hump, at which no saddle was found."]}, "run_times": ["search for the step's paths with the learned potential PET-MAD and D3(BJ) (169 atoms): 4,398 s on 16 vCPUs (Intel Xeon).", "first guesses at the step's saddles with the learned potential PET-MAD and D3(BJ) (169 atoms): 996 s on 16 vCPUs (AMD EPYC).", "searches for saddles and their ends with a learned potential, and not DFT, 3 runs (169 atoms): 28 to 172 s each on one shared H100.", "turning groups about their bonds, with no energies: 4 s on 4 vCPUs (AMD EPYC).", "relaxations with a learned potential, and not DFT, 2 runs (159 to 169 atoms): 31 to 36 s each on one shared H100.", "checks of the proposed structures with the learned potential PET-MAD and D3(BJ), 2 runs (169 atoms): 90 to 400 s each on 8 vCPUs (AMD EPYC, Intel Xeon).", "r²SCAN+rVV10 relaxation in our DFT code, with the learned potential PET-MAD choosing the steps, 11 runs (132 to 169 atoms): 53 to 219 s each on 16 vCPUs (AMD EPYC, Intel Xeon).", "r²SCAN+rVV10 single point in our DFT code, with a search for lower electronic states, 14 runs (132 to 169 atoms): 65 to 177 s each on 16 vCPUs (AMD EPYC, Intel Xeon).", "r²SCAN+rVV10 relaxation of a molecule in our DFT code, with the learned potential PET-MAD choosing the steps (37 atoms): 52 s on 16 vCPUs (AMD EPYC).", "r²SCAN+rVV10 single point of a molecule in our DFT code, with a search for lower electronic states (37 atoms): 44 s on 16 vCPUs (AMD EPYC).", "r²SCAN+rVV10 search for saddles and their ends in our DFT code, with the learned potential PET-MAD choosing the steps (169 atoms): 4,812 s on 16 vCPUs (AMD EPYC).", "search for the lowest product with the learned potential PET-MAD and D3(BJ) (169 atoms): 823 s on 16 vCPUs (AMD EPYC).", "r²SCAN+rVV10 relaxation of a molecule in our DFT code, with the learned potential PET-MAD choosing the steps, 2 runs (10 atoms): 26 s each on 8 vCPUs (AMD EPYC).", "r²SCAN+rVV10 single point of a molecule in our DFT code, with a search for lower electronic states, 2 runs (10 atoms): 25 to 32 s each on 8 vCPUs (AMD EPYC, AMD EPYC 9755).", "rev-vdW-DF2 single point of a molecule in our DFT code, with a search for lower electronic states (37 atoms): 24 s on 16 vCPUs (AMD EPYC).", "RPBE single point of a molecule in our DFT code, with a search for lower electronic states (37 atoms): 13 s on 16 vCPUs (AMD EPYC).", "HSE06-D3(BJ) single point of a molecule in our DFT code, with a search for lower electronic states (37 atoms): 13 s on one H200.", "ωB97M-V single point of a molecule in our DFT code, with a search for lower electronic states (37 atoms): 21 s on one H200.", "rev-vdW-DF2 single point of a molecule in our DFT code, with a search for lower electronic states (10 atoms): 20 s on 8 vCPUs (AMD EPYC).", "RPBE single point of a molecule in our DFT code, with a search for lower electronic states (10 atoms): 13 s on 8 vCPUs (AMD EPYC).", "HSE06-D3(BJ) single point of a molecule in our DFT code, with a search for lower electronic states (10 atoms): 24 s on 8 vCPUs (AMD EPYC).", "ωB97M-V single point of a molecule in our DFT code, with a search for lower electronic states (10 atoms): 57 s on 8 vCPUs (AMD EPYC).", "rev-vdW-DF2 single point in our DFT code, with a search for lower electronic states (132 atoms): 45 s on 16 vCPUs (AMD EPYC).", "RPBE single point in our DFT code, with a search for lower electronic states (132 atoms): 27 s on 16 vCPUs (AMD EPYC).", "HSE06-D3(BJ) single point in our DFT code, with a search for lower electronic states (132 atoms): 13 s on one H200.", "ωB97M-V single point in our DFT code, with a search for lower electronic states (132 atoms): 22 s on one H200.", "rev-vdW-DF2 single points on 4 structures in our DFT code, with a search for lower electronic states (169 atoms): 572 s on 16 vCPUs (Intel Xeon).", "RPBE single points on 4 structures in our DFT code, with a search for lower electronic states (169 atoms): 254 s on 16 vCPUs (Intel Xeon).", "HSE06-D3(BJ) single points on 4 structures in our DFT code, with a search for lower electronic states (169 atoms): 53 s on one H100.", "ωB97M-V single points on 4 structures in our DFT code, with a search for lower electronic states (169 atoms): 111 s on one H100.", "r²SCAN+rVV10 force constants by finite differences in our DFT code, 6 runs (37 to 169 atoms): 258 to 1,137 s each on 16 vCPUs (AMD EPYC, Intel Xeon).", "r²SCAN+rVV10 force constants by finite differences in our DFT code (10 atoms): 162 s on 8 vCPUs (AMD EPYC)."]}